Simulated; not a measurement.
{"material": "amorphous SiO₂/largely crystalline HfO₂ with an oxide layer of 50% Ba and 50% V", "family": "dipole layers between amorphous silica and largely crystalline hafnia", "design": {"dopant": "Ba", "codopant": "V", "share": 50}, "added_cations_1e14_per_cm2": {"Ba": 3.63, "V": 3.63}, "method": "Learned potentials made this structure. NEP89 quenched the two films, and PET-MAD relaxed them, and then, with every mass set to 25 u, melted the middle of the stack at 5000 K, held it at 3200 K for 4.5 ps, cooled it to 1400 K in 9 ps and then to 100 K, and relaxed it. r²SCAN at 500 eV (PAW, Γ point, dipole correction) then relaxed it for up to 12 steps, towards 0.12 eV/Å. Atoms tagged 0 stayed where the potentials put them, and those tagged 2 moved as one body. The undoped stacks' and crystalline oxides' values were calculated beforehand in the DFT code, with the same PAW files. A threshold shift is the vacuum step of a blank, which is the same stack with a layer of HfO₂, less this stack's.", "check_against_measurements": "This method missed its check: for six elements, differences between mean shifts were 0.32 V off, where 0.25 was allowed and predicting no change gives 0.44. That supports a large change's direction, and not its size. The other quantities are unchecked. No measured shift was compared for Ba. No measured shift was compared for V.", "limits": "There is no silicon channel, gate metal or fixed charge, and the layer was put at the interface by hand. The potentials have no explicit long-range electrostatics. PET-MAD's energies favour large dipoles more than r²SCAN's do, so it probably exaggerates differences between layers. The slab's free faces can set its gap. The melt's height is fixed by an assumed volume for each oxide, which the added thickness mostly repeats.", "note": "This is one small glass. Its step scatters from glass to glass by 0.6 to 1.2 V, depending on the layer, so only the mean of many is a prediction. A state's shares are as the DFT code divides it among the atoms, and another division would give other shares.", "zero_of_the_shifts": "The blank only adds HfO₂ to HfO₂, which should shift nothing, yet its vacuum step lies 0.26 ± 0.05 V from that of the stack with no layer, for an unknown cause. So the zero of these shifts is unsure by about that much, and those from the blank were mostly more negative than the measured ones.", "threshold_shift_of_all_cells_V": {"mean": -0.621, "standard_error": 0.083, "cells": 127, "mean_from_the_stack_with_no_layer": -0.362}, "r2SCAN": {"vacuum_step_hafnia_less_silica_eV": -0.64, "slab_gap_eV": 2.122, "highest_filled_state_shares": {"O": 0.95, "Si": 0.0, "Hf": 0.05, "V": 0.0, "Ba": 0.0}, "lowest_empty_state_shares": {"O": 0.25, "Si": 0.02, "Hf": 0.0, "V": 0.73, "Ba": 0.0}, "threshold_shift_V": -1.151, "largest_force_left_eV_per_angstrom": 0.066, "dopants": {"Ba": {"effective_coordination_number": 5.56, "oxygen_bond_angstrom": 2.713, "share_of_its_oxygens_on_Si": 0.45, "share_of_its_oxygens_on_Hf": 0.35}, "V": {"effective_coordination_number": 3.94, "oxygen_bond_angstrom": 1.719, "share_of_its_oxygens_on_Si": 0.38, "share_of_its_oxygens_on_Hf": 0.25}}, "Si_O_Si_bridges": 43, "oxygens_on_one_Si": 10, "O_O_bonds": 0}, "structure_from_the_learned_potentials": {"cell_angstrom": [10.5, 10.5, 30.0], "elements": "O O Si O Si O Si O O O O Si O Si O O Si O O O O O O Si O O O O Si O O O Si Si Si O O Si O O Si O Si O O Si Si O O Si O Si Si O Si Si O O O O O O O O O O O Si O O Si Si Hf O O Hf O Hf Hf O O O O O O Hf O Hf O O O O O Hf Hf O Hf Hf O O Hf Hf O O Hf Hf Hf O O Hf O Hf O O O O O O Hf Hf O O O Hf O Hf O O O O O O O O O O O O Hf O O O Hf Hf O O O V V O Ba O O Ba O O V O O O V Ba O O Ba O", "tags": "1110001100010010101011111100111101111010010011000101000010111001101101012222221122122222112122221221112112112121112222121212112111211111211211211111111111111111111111", "positions_angstrom": [[7.215, 2.989, 10.525], [3.414, 4.92, 10.396], [0.614, 6.239, 11.053], [10.055, 2.446, 9.097], [4.059, 4.326, 6.147], [10.076, 6.903, 7.939], [4.598, 5.745, 11.127], [7.94, 1.331, 12.509], [9.13, 8.247, 6.06], [6.52, 6.773, 7.902], [8.006, 0.011, 5.992], [4.326, 8.738, 10.717], [5.602, 4.932, 6.081], [1.937, 6.441, 5.839], [1.237, 7.261, 9.898], [5.473, 0.71, 6.73], [6.626, 5.429, 13.267], [7.048, 4.171, 8.134], [7.351, 6.628, 12.396], [9.766, 10.467, 7.845], [9.338, 0.462, 10.342], [5.752, 8.371, 10.111], [3.49, 9.438, 9.508], [2.993, 0.508, 9.514], [4.884, 3.14, 9.261], [9.828, 7.032, 11.668], [3.003, 5.303, 5.301], [2.064, 6.485, 7.464], [8.739, 10.438, 12.835], [5.467, 2.28, 12.395], [2.017, 3.181, 9.338], [3.926, 1.172, 10.65], [3.913, 1.186, 6.574], [8.328, 7.586, 11.516], [6.296, 3.889, 9.538], [4.254, 9.605, 12.093], [1.527, 5.861, 12.294], [9.46, 9.825, 6.355], [5.916, 5.347, 10.223], [7.665, 1.368, 8.187], [1.809, 9.397, 6.096], [8.067, 7.619, 9.902], [6.841, 5.403, 7.078], [6.835, 9.361, 8.105], [8.192, 9.099, 12.125], [0.546, 3.329, 9.998], [6.793, 7.977, 8.961], [0.389, 10.054, 5.571], [3.007, 0.001, 5.864], [4.364, 10.181, 15.485], [3.948, 2.685, 5.855], [3.448, 3.909, 9.123], [1.074, 7.456, 8.3], [0.328, 6.162, 5.534], [9.141, 1.09, 8.861], [9.542, 6.713, 6.412], [4.802, 8.655, 15.326], [3.537, 4.511, 7.628], [2.702, 10.161, 15.228], [4.913, 0.622, 14.267], [0.129, 4.849, 10.276], [3.166, 1.264, 8.019], [1.465, 8.93, 7.659], [0.472, 2.451, 11.412], [3.91, 7.231, 11.205], [2.218, 7.992, 5.334], [10.373, 0.147, 12.552], [7.025, 2.614, 12.108], [8.254, 5.712, 6.299], [1.467, 0.399, 10.148], [6.946, 0.243, 7.236], [0.247, 0.83, 11.119], [9.804, 8.822, 24.262], [2.8, 2.325, 22.693], [8.049, 4.729, 24.688], [8.053, 0.915, 23.173], [9.798, 2.327, 22.69], [4.551, 0.915, 23.176], [4.544, 5.139, 19.298], [8.034, 1.172, 21.002], [2.8, 7.573, 22.676], [1.052, 9.967, 24.694], [1.294, 4.954, 17.216], [8.055, 9.971, 24.694], [9.802, 5.046, 22.874], [6.303, 8.824, 24.266], [6.301, 10.3, 22.884], [1.054, 6.16, 23.156], [9.717, 6.454, 19.05], [8.041, 3.724, 20.938], [4.549, 9.97, 24.699], [1.184, 8.942, 20.592], [9.807, 7.573, 22.674], [2.802, 3.578, 24.274], [6.301, 3.582, 24.269], [8.05, 2.285, 24.645], [2.834, 2.519, 20.53], [9.8, 3.579, 24.272], [9.803, 10.3, 22.878], [8.033, 6.45, 21.048], [4.715, 0.114, 19.03], [8.069, 5.153, 19.508], [4.553, 2.283, 24.65], [9.696, 3.985, 19.039], [6.246, 7.88, 20.476], [1.052, 0.914, 23.172], [9.797, 2.597, 20.573], [2.884, 3.886, 19.006], [1.052, 7.524, 24.632], [9.797, 7.819, 20.511], [1.052, 4.723, 24.69], [1.008, 5.103, 19.218], [0.996, 6.409, 20.998], [9.746, 9.252, 19.034], [6.302, 5.046, 22.868], [8.055, 7.531, 24.627], [6.297, 2.326, 22.689], [2.804, 5.043, 22.876], [2.772, 7.67, 20.602], [8.053, 6.164, 23.154], [4.29, 8.95, 20.211], [4.553, 4.727, 24.69], [8.005, 8.938, 20.782], [2.802, 8.822, 24.264], [2.787, 6.424, 19.09], [8.063, 10.416, 19.323], [1.048, 2.28, 24.646], [4.597, 6.468, 21.0], [8.361, 2.136, 15.732], [6.36, 1.33, 18.972], [6.304, 7.576, 22.675], [3.076, 3.186, 15.926], [1.797, 9.401, 17.774], [4.585, 3.701, 20.798], [9.793, 1.244, 19.067], [2.719, 5.598, 15.084], [4.556, 7.53, 24.627], [8.59, 10.18, 14.435], [6.312, 2.596, 20.573], [2.802, 10.298, 22.88], [1.018, 1.172, 21.042], [4.636, 1.164, 20.941], [4.552, 6.162, 23.155], [0.911, 10.496, 19.331], [0.157, 0.6, 16.233], [6.354, 9.264, 18.916], [4.479, 5.154, 17.217], [4.249, 0.97, 12.477], [8.896, 0.61, 15.914], [2.782, 0.992, 19.128], [5.817, 2.971, 16.238], [1.071, 3.66, 20.71], [8.05, 10.338, 17.134], [2.774, 7.709, 13.746], [4.676, 0.301, 16.962], [6.4, 6.526, 18.998], [1.305, 9.734, 16.186], [7.354, 3.971, 12.932], [2.81, 1.513, 12.948], [6.384, 4.009, 18.969], [2.882, 4.74, 16.519], [1.514, 3.691, 13.738], [0.678, 8.42, 15.482], [6.62, 5.618, 14.833], [6.69, 7.598, 16.46], [5.053, 5.396, 12.65]]}, "structure_after_r2SCAN": {"cell_angstrom": [10.5, 10.5, 30.0], "elements": "O O Si O Si O Si O O O O Si O Si O O Si O O O O O O Si O O O O Si O O O Si Si Si O O Si O O Si O Si O O Si Si O O Si O Si Si O Si Si O O O O O O O O O O O Si O O Si Si Hf O O Hf O Hf Hf O O O O O O Hf O Hf O O O O O Hf Hf O Hf Hf O O Hf Hf O O Hf Hf Hf O O Hf O Hf O O O O O O Hf Hf O O O Hf O Hf O O O O O O O O O O O O Hf O O O Hf Hf O O O V V O Ba O O Ba O O V O O O V Ba O O Ba O", "tags": "1110001100010010101011111100111101111010010011000101000010111001101101012222221122122222112122221221112112112121112222121212112111211111211211211111111111111111111111", "positions_angstrom": [[7.211, 2.984, 10.5], [3.41, 4.887, 10.401], [0.598, 6.23, 11.033], [10.055, 2.446, 9.097], [4.059, 4.326, 6.147], [10.076, 6.903, 7.939], [4.588, 5.731, 11.115], [7.937, 1.346, 12.456], [9.13, 8.247, 6.06], [6.52, 6.773, 7.902], [8.006, 0.011, 5.992], [4.324, 8.731, 10.698], [5.602, 4.932, 6.081], [1.937, 6.441, 5.839], [1.231, 7.263, 9.895], [5.473, 0.71, 6.73], [6.62, 5.433, 13.247], [7.048, 4.171, 8.134], [7.332, 6.643, 12.379], [9.766, 10.467, 7.845], [9.348, 0.456, 10.332], [5.765, 8.389, 10.116], [3.482, 9.418, 9.486], [3.003, 0.493, 9.506], [4.884, 3.127, 9.234], [9.817, 7.02, 11.654], [3.003, 5.303, 5.301], [2.064, 6.485, 7.464], [8.717, 10.444, 12.776], [5.454, 2.3, 12.37], [2.012, 3.175, 9.32], [3.959, 1.163, 10.61], [3.913, 1.186, 6.574], [8.32, 7.579, 11.495], [6.287, 3.886, 9.526], [4.231, 9.599, 12.067], [1.518, 5.837, 12.258], [9.46, 9.825, 6.355], [5.902, 5.341, 10.206], [7.665, 1.368, 8.187], [1.809, 9.397, 6.096], [8.067, 7.592, 9.881], [6.841, 5.403, 7.078], [6.835, 9.361, 8.105], [8.186, 9.108, 12.053], [0.547, 3.333, 9.985], [6.793, 7.977, 8.961], [0.389, 10.054, 5.571], [3.007, 0.001, 5.864], [4.29, 10.185, 15.404], [3.948, 2.685, 5.855], [3.449, 3.892, 9.118], [1.074, 7.456, 8.3], [0.328, 6.162, 5.534], [9.141, 1.09, 8.861], [9.542, 6.713, 6.412], [4.706, 8.652, 15.279], [3.537, 4.511, 7.628], [2.641, 10.208, 15.092], [4.902, 0.6, 14.195], [0.115, 4.853, 10.237], [3.166, 1.264, 8.019], [1.465, 8.93, 7.659], [0.474, 2.456, 11.395], [3.908, 7.218, 11.156], [2.218, 7.992, 5.334], [10.358, 0.155, 12.538], [7.011, 2.627, 12.083], [8.254, 5.712, 6.299], [1.48, 0.394, 10.153], [6.946, 0.243, 7.236], [0.255, 0.834, 11.11], [9.721, 8.857, 24.132], [2.718, 2.36, 22.564], [7.966, 4.764, 24.559], [7.97, 0.95, 23.044], [9.716, 2.362, 22.561], [4.468, 0.95, 23.047], [4.465, 5.167, 19.194], [7.951, 1.212, 20.872], [2.718, 7.608, 22.547], [0.969, 10.002, 24.564], [1.201, 4.98, 17.097], [7.972, 10.006, 24.565], [9.72, 5.08, 22.744], [6.22, 8.859, 24.136], [6.218, 10.335, 22.755], [0.971, 6.196, 23.027], [9.639, 6.484, 18.922], [7.957, 3.762, 20.809], [4.466, 10.005, 24.57], [1.113, 8.97, 20.441], [9.724, 7.608, 22.544], [2.72, 3.613, 24.145], [6.219, 3.616, 24.14], [7.967, 2.32, 24.516], [2.748, 2.543, 20.399], [9.718, 3.614, 24.143], [9.721, 10.334, 22.748], [7.953, 6.486, 20.912], [4.632, 0.133, 18.934], [7.986, 5.175, 19.382], [4.471, 2.318, 24.52], [9.612, 4.007, 18.908], [6.169, 7.903, 20.358], [0.969, 0.949, 23.043], [9.716, 2.625, 20.441], [2.816, 3.902, 18.865], [0.969, 7.56, 24.503], [9.715, 7.847, 20.385], [0.97, 4.758, 24.56], [0.916, 5.136, 19.098], [0.918, 6.442, 20.865], [9.659, 9.278, 18.918], [6.219, 5.081, 22.739], [7.972, 7.566, 24.498], [6.214, 2.361, 22.56], [2.721, 5.078, 22.746], [2.688, 7.691, 20.479], [7.97, 6.199, 23.025], [4.202, 8.97, 20.084], [4.471, 4.762, 24.561], [7.922, 8.97, 20.664], [2.719, 8.857, 24.135], [2.711, 6.449, 18.958], [7.981, 10.442, 19.213], [0.965, 2.315, 24.517], [4.513, 6.498, 20.874], [8.243, 2.168, 15.61], [6.271, 1.36, 18.844], [6.221, 7.611, 22.546], [3.003, 3.192, 15.859], [1.67, 9.45, 17.601], [4.501, 3.73, 20.681], [9.711, 1.273, 18.931], [2.675, 5.595, 15.0], [4.473, 7.565, 24.498], [8.516, 10.179, 14.367], [6.232, 2.626, 20.453], [2.719, 10.333, 22.751], [0.931, 1.206, 20.904], [4.558, 1.19, 20.812], [4.47, 6.197, 23.026], [0.828, 10.526, 19.198], [0.066, 0.672, 16.064], [6.271, 9.288, 18.802], [4.408, 5.185, 17.116], [4.248, 0.971, 12.448], [8.801, 0.654, 15.814], [2.702, 1.01, 19.005], [5.726, 2.943, 16.252], [0.995, 3.692, 20.573], [7.965, 10.376, 17.034], [2.733, 7.709, 13.687], [4.586, 0.332, 16.864], [6.314, 6.551, 18.881], [1.212, 9.799, 16.014], [7.357, 3.988, 12.889], [2.801, 1.513, 12.89], [6.297, 4.03, 18.842], [2.812, 4.755, 16.448], [1.456, 3.678, 13.721], [0.598, 8.489, 15.288], [6.616, 5.612, 14.811], [6.628, 7.618, 16.399], [5.051, 5.396, 12.634]]}, "run_times": ["melt and quench of 2 cells with the learned potential PET-MAD, 64 runs (166 atoms): 2,913 to 5,235 s each on 4 vCPUs (AMD EPYC, Intel Xeon).", "r²SCAN relaxation, 128 runs (166 atoms): 122 to 1,188 s each on 16 vCPUs (AMD EPYC, Intel Xeon).", "HSE06 single point, 4 runs (166 atoms): 581 to 1,053 s each on 16 vCPUs (AMD EPYC)."]}